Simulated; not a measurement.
{"formula": "Sr(N3)2", "space_group": "Fddd", "property": "the electronic and static permittivities, Born charges and optical vibrations at Γ", "method": {"name": "the dielectric response, starting from the crystal as relaxed in revPBE", "program": "our DFT code", "run_in": "revPBE", "as_run": ["Our DFT code calculated the response to a field and the vibrations at Γ by perturbation theory in revPBE, for the relaxed crystal."], "by_quantity": ["birefringence: revPBE, of the electrons alone, at long wavelengths; in size", "refractive index: revPBE, of the electrons alone, at long wavelengths"], "in_general": "Perturbation theory gives the electronic permittivity and, except in most magnets, the Born charges. Where it can't take the ground state's functional, another stands in. Harmonic vibrations give the ions' part. Against measurements, r²SCAN's electronic permittivity was typically 5% off (HSE06's 2%), at worst 31% high or 66% low, and the top frequency 3%. Across 120 crystals, r²SCAN's static permittivity was typically 4% off below 20, and 21% above. Our DFT code gives the electrons' response and force constants. A repeat uses VASP. Our own scripts take slopes where runs give only forces or Berry phases, impose symmetry and sum rules, find the modes, and apply Gonze and Lee's formulas."}, "notes": ["Our DFT code calculated the response to a field and the vibrations at Γ by perturbation theory in revPBE, for the relaxed crystal."], "structure": {"origin_choice": 2, "cell": {"a": 6.236, "b": 11.796, "c": 12.539}, "sites": [["Sr", "8a", 0.125, 0.125, 0.125], ["N", "16g", 0.125, 0.125, 0.4981], ["N", "32h", 0.026, 0.3141, 1.0011]], "relaxed_in": "revPBE", "starting_structure": "a measured one from the Crystallography Open Database"}, "values": {"electronic_permittivity": 2.76, "static_permittivity": 7.9, "refractive_index": 1.661, "birefringence": 0.378, "lowest_optical_vibration_at_Γ_in_cm⁻¹": 70, "highest_vibration_at_Γ_without_the_longitudinal_shift_in_cm⁻¹": 2109, "highest_vibration_at_Γ_with_the_longitudinal_shift_in_cm⁻¹": 2171}, "notes_on_the_results": {"notes": ["Electronic permittivity ε∞, with the ions held: 3.39 along a, 2.74 along b and 2.14 along c, with a mean of 2.76. Well below the gap and above the vibrations, the mean gives a refractive index of 1.661, and the birefringence is 0.378.", "Born charges in e, as means over directions: Sr +2.80 (principal values +2.32, +2.76 and +3.31), N1 +1.11 (principal values −0.10, −0.05 and +3.48), N2 −1.25 (principal values −2.64, −0.73 and −0.39).", "Static permittivity, with the ions free and the cell held: 9.82 along a, 7.87 along b and 5.89 along c, with a mean of 7.86. Of the 5.10 that the ions add to the mean, 2.04 comes from the vibration at 142 cm⁻¹ (kinetic energy 53% N and 47% Sr), 1.59 from that at 125 cm⁻¹ (54% N and 46% Sr) and 1.20 from that at 118 cm⁻¹ (51% N and 49% Sr). The polar vibrations' mean frequency, weighted by what each adds and taken over inverse squares, is 132 cm⁻¹.", "Optical vibrations at Γ, without the longitudinal shift, run from 70 to 2109 cm⁻¹, and number 39. The lowest one's kinetic energy is 100% N, and the highest one's 100% N. With the field that a long polar wave brings, the highest frequency in any direction is 2171 cm⁻¹."]}, "run_times": {"this_calculation": ["Our DFT code, revPBE DFPT Γ-point phonons, permittivity and Born charges with their ground state (14 atoms, 45 k-points, 45-point k-mesh for the density and further k-points of its own for the field's response): 13 s on 16 vCPUs (AMD EPYC)."]}}